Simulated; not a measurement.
{"series": "Capture at the levels of La_Al–Zn_Al in α-Al₂O₃", "what_changes": "the charge", "about": "These values are gathered from the members' own records, and the series may have further members that aren't given here. A pair of members is compared in the methods that have both. The methods disagree on it if two put it in opposite orders, each by more than any stated margin, and it's otherwise too close to tell if one is within that margin. Signs are counted likewise. A percentage is null where the mean size is within the margin. Agreement between methods doesn't show that they're right.", "quantities": [{"quantity": "the level above the valence band, in eV", "methods_and_checks": ["DFT, in supercells of 120 to 224 sites, with the screened hybrid HSE06, r²SCAN with 1/ε∞ of exact exchange (DD-r²SCAN), the middle-range hybrid HISS and plain r²SCAN. Each has its own band edges and its own curves, along the line between the two charges' minima. A small v is a vacancy. HSE06's levels passed their lab check, missing 55 measured ones, mostly in Si, Ge and GaN, by 0.13 eV on average (10% of the gap), while HISS's and r²SCAN's failed it. HSE06's differences within a host missed by 0.14 eV, nearly their own mean size, its only three in oxides were about 0.4 eV too shallow, and no gate oxide or silicon nitride was checked."], "members": [{"member": "(+3/+2)", "note": "Its own record has further notes. It's outside the gap in r²SCAN. The search for starts, in HSE06 or r²SCAN, met a state well under its own lowest La_Al–Zn_Al(+3), at this charge or another, in which the host had rearranged further or another defect had formed. That state wasn't taken as a start. The search for starts, in HSE06 or r²SCAN, met a state well under its own lowest La_Al–Zn_Al(+2), at this charge or another, in which the host had rearranged further or another defect had formed. That state wasn't taken as a start.", "HSE06": 0.05, "DD-r²SCAN": 1.1, "HISS": 0.54}, {"member": "(+2/+1)", "note": "Its own record has further notes. It's outside the gap in r²SCAN. The search for starts, in HSE06 or r²SCAN, met a state well under its own lowest La_Al–Zn_Al(+2), at this charge or another, in which the host had rearranged further or another defect had formed. That state wasn't taken as a start. The search for starts, in HSE06 or r²SCAN, met a state well under its own lowest La_Al–Zn_Al(+1), at this charge or another, in which the host had rearranged further or another defect had formed. That state wasn't taken as a start.", "HSE06": 0.41, "DD-r²SCAN": 1.5, "HISS": 0.96}, {"member": "(+1/0)", "note": "Its own record has further notes. The search for starts, in HSE06 or r²SCAN, met a state well under its own lowest La_Al–Zn_Al(+1), at this charge or another, in which the host had rearranged further or another defect had formed. That state wasn't taken as a start.", "HSE06": 0.7, "DD-r²SCAN": 1.69, "HISS": 1.14, "r²SCAN": 0.21}, {"member": "(0/-1)", "HSE06": 1.66, "DD-r²SCAN": 2.62, "HISS": 2.1, "r²SCAN": 1.08}], "agreement": {"margin": 0.03, "all methods": {"on_each_member's_sign": {"agree": 4, "disagree": 0}, "on_each_pair's_order": {"agree": 6, "disagree": 0}}, "DD-r²SCAN against HSE06": {"on_each_member's_sign": {"agree": 4, "disagree": 0}, "on_each_pair's_order": {"agree": 6, "disagree": 0}, "mean_difference": 1.02, "mean_absolute_difference_as_percent_of_the_mean_size": 145.0, "mean_absolute_difference_in_changes_between_members_as_percent_of_their_mean_size": 8.8}, "HISS against HSE06": {"on_each_member's_sign": {"agree": 4, "disagree": 0}, "on_each_pair's_order": {"agree": 6, "disagree": 0}, "mean_difference": 0.48, "mean_absolute_difference_as_percent_of_the_mean_size": 68.1, "mean_absolute_difference_in_changes_between_members_as_percent_of_their_mean_size": 7.4}, "r²SCAN against HSE06": {"on_each_member's_sign": {"disagree": 0}, "on_each_pair's_order": {"disagree": 0}, "mean_difference": -0.535, "mean_absolute_difference_as_percent_of_the_mean_size": 45.3, "mean_absolute_difference_in_changes_between_members_as_percent_of_their_mean_size": 9.4}}}, {"quantity": "the mean of the two charges' relaxation energies, in eV", "methods_and_checks": ["DFT, in supercells of 120 to 224 sites, with the screened hybrid HSE06, r²SCAN with 1/ε∞ of exact exchange (DD-r²SCAN), the middle-range hybrid HISS and plain r²SCAN. Each has its own band edges and its own curves, along the line between the two charges' minima. A small v is a vacancy. These missed their lab check: 20 in HSE06, mostly in GaN, were too large by 0.17 eV on average (53% of their mean), as an offset and not a factor, though changes within a host were good to 28%."], "members": [{"member": "(+3/+2)", "note": "Its own record has further notes. HSE06's rests on an extended curve.", "HSE06": 1.29, "DD-r²SCAN": 1.67, "HISS": 1.64}, {"member": "(+2/+1)", "note": "Its own record has further notes.", "HSE06": 1.2, "DD-r²SCAN": 1.56, "HISS": 1.53}, {"member": "(+1/0)", "note": "Its own record has further notes. r²SCAN's rests on an extended curve.", "HSE06": 1.24, "DD-r²SCAN": 1.62, "HISS": 1.59, "r²SCAN": 0.59}, {"member": "(0/-1)", "HSE06": 1.3, "DD-r²SCAN": 1.52, "HISS": 1.52, "r²SCAN": 0.95}], "agreement": {"margin": 0.03, "all methods": {"on_each_member's_sign": {"agree": 4, "disagree": 0}}, "DD-r²SCAN against HSE06": {"on_each_member's_sign": {"agree": 4, "disagree": 0}, "mean_difference": 0.335, "mean_absolute_difference_as_percent_of_the_mean_size": 26.6, "mean_absolute_difference_in_changes_between_members_as_percent_of_their_mean_size": 142.9}, "HISS against HSE06": {"on_each_member's_sign": {"agree": 4, "disagree": 0}, "mean_difference": 0.312, "mean_absolute_difference_as_percent_of_the_mean_size": 24.9, "mean_absolute_difference_in_changes_between_members_as_percent_of_their_mean_size": 117.1}, "r²SCAN against HSE06": {"on_each_member's_sign": {"disagree": 0}, "on_each_pair's_order": {"disagree": 0}, "mean_difference": -0.5, "mean_absolute_difference_as_percent_of_the_mean_size": 39.4, "mean_absolute_difference_in_changes_between_members_as_percent_of_their_mean_size": 500.0}}}, {"quantity": "the classical barrier to capturing a hole, in eV, where the level is in the gap and the curves give one under 2.5", "methods_and_checks": ["DFT, in supercells of 120 to 224 sites, with the screened hybrid HSE06, r²SCAN with 1/ε∞ of exact exchange (DD-r²SCAN), the middle-range hybrid HISS and plain r²SCAN. Each has its own band edges and its own curves, along the line between the two charges' minima. A small v is a vacancy. These missed their lab check: half of 16 in HSE06 were 0.12 to 2.3 eV where the measured activation energy is under 0.09, so a high one doesn't show that the real capture is slow."], "members": [{"member": "(+3/+2)", "note": "Its own record has further notes. DD-r²SCAN's rests on an extended curve.", "DD-r²SCAN": 0.04}, {"member": "(+2/+1)", "note": "Its own record has further notes. DD-r²SCAN's and HISS's rest on an extended curve.", "DD-r²SCAN": 0.0, "HISS": 0.05}, {"member": "(+1/0)", "note": "Its own record has further notes. HSE06's, DD-r²SCAN's, HISS's and r²SCAN's rest on an extended curve.", "HSE06": 0.04, "DD-r²SCAN": 0.01, "HISS": 0.02, "r²SCAN": 0.05}, {"member": "(0/-1)", "note": "HISS's and r²SCAN's rest on an extended curve.", "r²SCAN": 0.04}]}]}